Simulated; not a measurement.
{"formula": "ZrNbGe", "space_group": "Pnma", "property": "plasma frequency and Fermi velocity", "method": {"name": "r²SCAN", "program": "The DFT code and BoltzTraP2 26.3.1", "known_error": "In our tests on 28 metals, its plasma frequencies missed the measured ones by 13% in the median and were mostly too high, most of all in the magnets Fe and FeSn, at 1.7 and 2.6 times the measured."}, "notes": ["BoltzTraP2 interpolated the bands from 420 irreducible k-points. The sums over the Fermi surface are at 300 K, without spin–orbit coupling. The plasma frequency is Drude's, unscreened. All electrons are taken to have one mean free path λ, which isn't calculated. Correlations that make electrons heavier are left out."], "values": {"plasma_frequency_eV": 3.01, "rms_fermi_velocity_1e5_m_per_s": 3.52, "resistivity_times_mean_free_path_1e-16_ohm_m2": 20.6, "lowest_plasma_frequency_eV": 2.48, "highest_plasma_frequency_eV": 3.8, "resistivity_times_mean_free_path_along_best_axis_1e-16_ohm_m2": 13.1, "resistivity_times_mean_free_path_along_worst_axis_1e-16_ohm_m2": 31.0}, "structure": {"cell": {"a": 7.061, "b": 3.669, "c": 8.615}, "sites": [["Zr", "4c", 0.05, 0.25, 0.1652], ["Nb", "4c", 0.1287, 0.25, 0.5575], ["Ge", "4c", 0.248, 0.25, 0.8585]], "relaxed_in": "r²SCAN", "starting_structure": "a calculated one, made by putting other elements into a structure from the Materials Project or the Crystallography Open Database and relaxing it with the learned potential PET-OMat"}, "ground_state": {"method": "r²SCAN", "program": "dft", "energy_above_hull_meV_per_atom": 14, "magnetic_order": "none"}, "notes_on_the_results": {"notes": ["The plasma frequency is 3.80 eV along b, 2.58 along a and 2.48 along c, with a root mean square of 3.01. On their own k-mesh, these sums have 0.52 states per eV and atom at the Fermi level.", "The resistivity times λ is 13.1 × 10⁻¹⁶ Ω m² along b, 26.8 along a and 31.0 along c, with a harmonic mean of 20.6.", "The remaining notes are on the crystal's structure and ground state.", "The crystal lies 14 meV per atom above another structure of this formula, one built by analogy with a form of ZrVGe, in space group I4/mmm."]}, "run_times": {"this_property": ["r²SCAN single point with band energies, 5 runs (12 atoms, 192 k-points): from 9 s (bands at 69 k-points) to 22 s (bands at 420 k-points) on 16 vCPUs (AMD EPYC), summing to 81 s.", "BoltzTraP2, band interpolation and Boltzmann transport, 3 runs (12 atoms, 7 bands): from 3 s (69 irreducible k-points) to 4 s (420 irreducible k-points) on 4 vCPUs (AMD EPYC), summing to 10 s.", "Together these used 22 vCPU-minutes."]}}